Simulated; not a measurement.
{"formula": "Sc5TaC4", "space_group": "C2/m", "property": "surface energy and work function", "of": {"face": "(1 0 0)", "termination": "Sc2C, with ScTaC2 at 2.27 Å beneath it as cut"}, "method": {"name": "r²SCAN on a slab", "program": "dft", "known_error": "In our r²SCAN tests, work functions were 0.2 eV too low on average and up to 0.7 (37 faces of 16 crystals), and five elements' mean surface energies within 21% of measurement; compounds' are untested."}, "notes": ["The surface stress is rough: in our test on one face of a metal, it went from 0.8 to 1.9 N/m with the mesh and the thickness.", "The cut breaks 37.4 Sc–Sc (3.16 to 3.50 Å) and 9.3 Sc–C (2.37 Å) bonds per nm², for the two new faces together.", "The slab is bare and stoichiometric. A learned potential (PET-OMat) chose its cut and starting positions, from which r²SCAN relaxed it. A reconstruction may have been missed, and no other thickness was tried.", "The values leave out spin–orbit coupling."], "values": {"surface_energy_J_per_m2": 1.08, "work_function_eV": 3.15, "tensile_surface_stress_averaged_over_directions_N_per_m": 1.0, "outer_atoms_move_out_from_slab_middle_A": {"Sc": -0.04, "C": -0.06}}, "structure": {"cell": {"a": 14.25, "b": 3.26, "c": 6.569, "beta": 103.22}, "sites": [["Sc", "2a", 0, 0, 0], ["Sc", "4i", 0.3334, 0, 0.6486], ["Sc", "4i", 0.3396, 0, 0.1857], ["Ta", "2c", 0, 0, 0.5], ["C", "4i", 0.1629, 0, 0.5848], ["C", "4i", 0.4994, 0, 0.7421]], "relaxed_in": "r²SCAN", "starting_structure": "a calculated one from the Alexandria database", "slab": {"atoms": 20, "thickness_A": 13.9, "surface_cell": {"a": 3.26, "b": 6.57, "gamma": 90.0}}}, "ground_state": {"method": "r²SCAN", "program": "dft", "energy_above_hull_meV_per_atom": 0, "magnetic_order": "none"}, "run_times": {"this_property": ["The learned potential PET-OMat, first guess at the structure, which DFT may not use (10 atoms): 10 s on 4 vCPUs (AMD EPYC).", "The learned potential PET-OMat, screening and relaxations of candidate slabs, 3 runs (at most 112 atoms): from 54 s (1 face) to 3.8 min (17 faces) on 16 vCPUs (Intel Xeon), summing to 5.8 min.", "r²SCAN relaxation in a fixed cell, 5 runs (cell with vacuum): from 18 s (20 atoms, 72 k-points, 4 steps) to 1.9 min (60 atoms, 30 k-points, 6 steps) on 16 vCPUs, summing to 5.7 min.", "r²SCAN single point, 8 runs: from 19 s (20 atoms, 153 k-points, cell with vacuum) to 1.9 min (60 atoms, 63 k-points, cell with vacuum) on 16 vCPUs, summing to 6.8 min.", "r²SCAN single point, 2 runs (10 atoms): 3 s (1,530 k-points) and 3 s (1,547 k-points) on one H100 GPU.", "Together these used 4.9 vCPU-hours and 7 s of an H100.", "These runs were for 5 cuts of its faces together."]}}